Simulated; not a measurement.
{"formula": "K3MgIn3Cl8", "space_group": "R-3m", "property": "refractive index and optical absorption", "method": {"name": "r²SCAN+rVV10 by independent particles, moved to HSE06's gap, without excitons, local fields, phonons or spin–orbit coupling", "program": "dft", "known_error": "In our tests on 54 crystals with direct gaps over 1.2 eV, it missed the refractive index measured below the gap by 3% on average, while Abbe numbers were about a quarter too high, and absorption near the edge was often only half the measured."}, "notes": ["The onsets rest on HSE06's gap, which is too narrow in such halides, and leave out excitons, which lower a real edge and so take back part of that error. In our tests on five, that gap lay from 1.5 eV under the measured edge of absorption to 0.3 above it.", "Coordinates of k are in the reciprocal axes of the conventional cell.", "The remaining notes are on the crystal's structure and ground state.", "The gap of a halide in r²SCAN+rVV10 is typically 25 to 35% too narrow, by our tests."], "structure": {"cell": {"a": 8.681, "c": 21.872}, "sites": [["K", "9d", 0.5, 0, 0.5], ["Mg", "3b", 0, 0, 0.5], ["In", "9e", 0.5, 0, 0], ["Cl", "6c", 0, 0, 0.2464], ["Cl", "18h", 0.1383, 0.8617, 0.5671]], "relaxed_in": "r²SCAN+rVV10", "starting_structure": "a calculated one from the Alexandria database"}, "values": {"refractive_index_at_long_wavelengths": 1.79, "electronic_permittivity": 3.19, "refractive_index_at_589_nm": 1.84, "refractive_index_at_589_nm_by_polarisation": {"across c": 1.83, "along c": 1.86}, "birefringence_at_long_wavelengths": 0.033, "birefringence_at_589_nm": 0.032, "abbe_number": 19, "onset_of_direct_absorption_at_1_per_μm_eV": 4.2, "onset_above_band_gap_eV": 0.17, "onset_of_direct_absorption_at_10_per_μm_eV": 4.31, "direct_absorption_at_589_nm_per_μm": 0, "efficiency_of_an_ideal_solar_cell_0.5_μm_thick_by_direct_absorption_percent": 0.0}, "ground_state": {"method": "r²SCAN+rVV10", "program": "dft", "energy_above_hull_meV_per_atom": 86, "magnetic_order": "none"}, "notes_on_the_results": {"notes": ["Every transition is moved up by 0.64 eV, which makes the least direct gap 4.07 eV, as in HSE06. The band gap in HSE06 is 4.03 eV, and without phonons nothing is absorbed between the two.", "The transition across r²SCAN+rVV10's least direct gap, at the zone-boundary point k = (0.5, 0, 0.5), is forbidden or nearly so: its Kane energy 2|p|²/m is under 0.01 eV. The first transition at that point whose mean Kane energy is 1 eV or more lies 0.90 eV higher.", "The polarisations' onsets lie close together: their spread, from where one reaches 1 per μm to where all do, is 0.03 eV.", "Up to 11 eV, the mean ε₂, smoothed by 0.1 eV, has peaks of 2.3 at 4.9 eV, 4.6 at 6.4 eV, 3.3 at 8.2 eV and 2.4 at 10.1 eV."]}, "run_times": {"this_property": ["HSE06 single point with band energies (15 atoms, 16 k-points, bands at 3 k-points): 32 s on 16 vCPUs (Intel Xeon).", "r²SCAN+rVV10 single point with independent-particle optics (15 atoms, 50 k-points, 149 bands, k·p interpolation between the k-points): 69 s on 4 vCPUs (Intel Xeon).", "r²SCAN+rVV10 single point with independent-particle optics (15 atoms, 50 k-points, 1 k-point for the optics, 35 empty bands): 40 s on 4 vCPUs (Intel Xeon).", "Together these used 16 vCPU-minutes."]}}